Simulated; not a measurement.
{"formula": "MgGa3Al", "space_group": "Cmce", "property": "orbital make-up of the electronic states", "method": {"name": "r²SCAN, with Löwdin's projections of the states", "program": "our DFT code", "known_error": "In our tests on 61 crystals, our DFT code and VASP agreed within 0.05 eV on a centre and 1 point on a share nine times in ten, but another choice of orbitals often changes a share by 10 to 60% of itself, and typically moves a centre by 0.1 eV, or by 0.3 for an early metal's d and 0.7 for a metal's p."}, "notes": ["Our DFT code projects the states on free atoms' orbitals, made orthogonal by Löwdin's method, and our own script averages over energy, so counts and shares are approximate.", "A shell's centre is the mean energy of the middle 80% of its filled states, over all its element's atoms, and its marks are the means around their 10% and 90% points. Its count includes its share of the bonds, so a formally empty shell has one too.", "Energies are from the Fermi level, and states are counted down to −17 eV. A shell may have gaps between its marks, so its centre is a mean and needn't be a level. Weight in a distant band can pull a mark far out, and the centre too.", "Densities of states are of both spins, and are converged to about 5%, except beside narrow peaks and in dips. Those at the Fermi level are averaged over about 0.1 eV, so beside a steep edge they take in its tail.", "The rest of the states lies in shells that aren't named, such as most elements' outer s, or in no orbital, as between the atoms. Most metals' empty p shells aren't projected on, so their neighbours' counts and shares take in part of that weight."], "values": {"filled_shells": {"Ga 4s": {"electrons_per_atom": 1.2, "centre_eV": -5.87, "lower_mark_eV": -9.9, "upper_mark_eV": -1.3}, "Ga 4p": {"electrons_per_atom": 2.2, "centre_eV": -3.7, "lower_mark_eV": -8.4, "upper_mark_eV": -0.7}, "Al 3p": {"electrons_per_atom": 2.1, "centre_eV": -4.16, "lower_mark_eV": -8.8, "upper_mark_eV": -0.9}}, "states_at_the_fermi_level_per_eV_per_atom": 0.31, "mean_states_per_eV_per_atom_in_ranges_from_the_fermi_level": {"−1.5 to 0 eV": 0.35, "−0.3 to 0 eV": 0.31, "0 to 0.3 eV": 0.3, "0 to 1.5 eV": 0.35}, "shares_at_the_fermi_level_percent": {"Ga 4p": 57, "Ga 4s": 16, "Al 3p": 11, "the rest": 16}, "states_at_the_fermi_level_per_eV_per_atom_of_its_element": {"Ga 4s": 0.085, "Ga 4p": 0.3, "Al 3p": 0.18}}, "structure": {"cell": {"a": 9.258, "b": 10.587, "c": 7.476}, "sites": [["Mg", "8f", 0, 0.2264, 0.1011], ["Ga", "8f", 0, 0.0373, 0.8356], ["Ga", "16g", 0.1666, 0.1071, 0.3926], ["Al", "8e", 0.25, 0.3612, 0.25]], "relaxed_in": "r²SCAN", "starting_structure": "a calculated one from the Alexandria database"}, "ground_state": {"method": "r²SCAN", "program": "our DFT code", "energy_above_hull_meV_per_atom": 112, "magnetic_order": "none"}, "notes_on_the_results": {"notes": ["Within 1.5 eV of the Fermi level the density of states, per eV and atom and averaged over about 0.1 eV, is highest (0.44) at +1.35 eV. Within 1.5 eV of the Fermi level it is lowest (0.29) at +0.25 eV."]}, "run_times": {"this_property": ["Our DFT code, r²SCAN single point with density of states (20 atoms, 5×5×5 k-mesh, 900-point k-mesh for the density of states): 29 s on 16 vCPUs (AMD EPYC)."]}}